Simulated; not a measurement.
{"material": "amorphous HfO₂", "defect": "Ru in place of Hf", "method": "These results are calculated by density functional theory, in the hybrid HSE06 unless a key names another functional. The film is modelled by 6 periodic cells, with no surface, which were chosen from 12 for a low energy and a wide gap. First the learned potential PET-MAD-S 1.6 quenched them from the melt at about 70 K/ps, with springs to keep hot anions from pairing. r²SCAN then aged each by keeping whichever of over 100 local disturbances lowered it, and r²SCAN+rVV10 relaxed it to zero stress. Plain r²SCAN then relaxed its atoms once more. Each site is a random Hf atom of a cell. The film only relaxes about the defect, and isn't melted or annealed with it, so an impurity that was there during growth may be bonded otherwise. Our plane-wave PAW DFT code relaxed each charge at fixed volume and spin, first in r²SCAN (500 eV) from distorted starts and from the neighbouring charges' structures, and then in HSE06 (450 eV) from the best of those, at Γ. Spin–orbit coupling and zero-point motion are left out. Charged cells have Kumagai and Oba's correction, and vertical levels that of Gake et al., both in our own code, with the film's dielectric constants from perturbation theory in r²SCAN, at Γ in one to three of its cells.", "known_error": "In our tests, mostly on vacancies, H and main-group guests in oxides and nitrides, a site's thermodynamic level in HSE06 moved by 0.05 eV in VASP at the same structures (root mean square), by 0.2 in a cell four times as large, and by 0.2 with 60% more starts, which moved a mean of six sites by 0.1. Most hardly moved, and a few by 1 eV or more. Those starts moved HSE06's vertical levels by 0.4 eV, and formation energies in both HSE06 and r²SCAN by 0.2, apart from two sites in Si₃N₄. Where we compared them, HSE06's gaps of such cells lay from about 1.5 eV under measured ones (SiO₂ and AlN) to about 1 over (Nb₂O₅), so whether a level near an edge is in a real film's gap isn't settled.", "check_against_measurements": "In HSE06, eleven vertical levels in amorphous oxides were 0.9 eV from measured absorption, photoemission and detrapping energies (root mean square), which misses our bar of 0.6, though an absorption also has the attraction that these leave out. The error in a change was 1.2 eV, against 2.1 for predicting none. HSE06's thermodynamic levels in two silicate glasses failed against redox potentials in melts: under 80% of pairs were in order, and changes were worse than predicting none. A melt compensates each charge and these cells don't, and the errors follow the defect's charge, by about 1 eV for each unit.", "definitions": "A level is the Fermi level at which two relaxed charges are equal in energy, whatever barrier lies between them. A vertical level keeps the atoms of its first charge, and has no attraction between electron and hole. Each method's edges are its own highest filled and lowest empty levels of the same cell with nothing added. They can be tail states, and they and the film's own traps can lie on the miscoordinated atoms that a fast quench leaves. U is the level at which a charge gains an electron less that at which it loses one. It is given only at sites where every carrier is on or beside the defect, and the spin on the Ru changes in both steps with no bond between anions made or broken, so its mean needn't be the difference of the mean levels. A carrier counts as spread if under about half of it lies in a sphere of 15 atoms' volume. So small a cell can't hold a shallow, hydrogen-like state. A state with no unpaired electron is spin-restricted. Each method has its own state of each charge, which is the lowest that it found, except that one with a spread carrier has to be 0.7 eV lower to count, and one with a carrier trapped elsewhere 0.5 eV. Charges that weren't tried can be lower, as the film itself can trap further carriers. A bond is any contact within 0.45 Å of the covalent radii's sum that no third atom bridges at over 80°. Formation energies have the Fermi level at the method's own valence edge, and exchange atoms with hcp Ru and hcp Hf. They leave out what the glass itself gained, where undoing the defect shows a gain. If the Ru held all the change, its formal valence would be the charge plus 4. An atom's spin or share is that in its Voronoi cell.", "charges_tried": ["+2", "+1", "0", "−1", "−2"], "site": "4 of 6", "place_angstrom": [8.58, 8.11, 4.08], "bonds_of_the_Hf_that_was_there_in_r2scan": "O at 2.03, O at 2.04, O at 2.05, O at 2.10, O at 2.11, O at 2.25 Å", "the_host_cells_atoms_by_number_of_bonds_in_r2scan": {"Hf": {"5": 1, "6": 12, "7": 23}, "O": {"2": 1, "3": 48, "4": 23}}, "structure_before_relaxing_made_from_the_r2scan_host": {"lattice_angstrom": [[10.731, 0.354, -0.204], [0.352, 11.184, -0.263], [-0.196, -0.263, 11.079]], "positions_angstrom": {"Hf1": [8.15, 4.39, 10.36], "Hf2": [6.52, 8.17, 0.96], "Hf3": [5.05, 9.75, 4.28], "Hf4": [5.68, 4.62, 1.51], "Hf5": [9.13, 2.59, 6.93], "Hf6": [9.93, 0.0, 9.22], "Hf7": [9.82, 0.9, 3.98], "Hf8": [9.76, 9.43, 1.29], "Hf9": [4.0, 7.22, 2.78], "Hf10": [4.37, 0.43, 7.4], "Hf11": [1.1, 4.89, 3.71], "Hf12": [6.21, 9.71, 9.57], "Hf13": [2.88, 9.16, 7.96], "Hf14": [6.88, 1.65, 9.15], "Hf15": [8.8, 4.62, 2.67], "Hf16": [0.75, 5.02, 8.54], "Hf17": [2.84, 2.95, 1.49], "Hf18": [4.22, 3.53, 9.6], "Hf19": [8.93, 1.56, 1.19], "Hf20": [5.09, 0.73, 1.25], "Hf21": [7.72, 10.66, 6.11], "Hf22": [0.79, 6.07, 0.69], "Hf23": [3.02, 6.62, 5.92], "Hf24": [1.5, 8.84, 3.81], "Hf25": [3.48, 6.77, 10.52], "Hf26": [1.32, 0.41, 6.57], "Hf27": [8.81, 7.66, 9.38], "Hf28": [3.44, 3.35, 5.3], "Hf29": [6.67, 1.88, 3.67], "Hf30": [6.2, 4.93, 4.94], "Hf31": [9.03, 5.56, 6.01], "Hf32": [1.25, 0.03, 1.23], "Hf33": [10.7, 8.42, 6.75], "Hf34": [1.67, 1.64, 9.66], "Hf35": [5.88, 6.75, 8.15], "O36": [5.63, 9.95, 0.49], "O37": [5.1, 6.67, 1.01], "O38": [7.47, 6.11, 9.5], "O39": [10.81, 1.42, 2.28], "O40": [2.19, 3.48, 8.79], "O41": [7.95, 0.95, 5.09], "O42": [9.07, 11.05, 2.36], "O43": [10.54, 1.93, 5.62], "O44": [8.76, 2.49, 3.21], "O45": [7.03, 6.04, 6.59], "O46": [2.13, 6.72, 3.82], "O47": [0.91, 9.97, 7.49], "O48": [4.83, 2.74, 2.04], "O49": [7.5, 5.55, 1.09], "O50": [7.88, 6.13, 4.14], "O51": [3.53, 10.28, 5.97], "O52": [2.49, 0.38, 8.3], "O53": [5.38, 7.78, 9.98], "O54": [5.5, 0.1, 5.78], "O55": [1.67, 4.58, 1.75], "O56": [1.22, 2.21, 0.44], "O57": [6.34, -0.13, 8.14], "O58": [2.55, 7.16, 1.2], "O59": [5.06, 2.26, 8.2], "O60": [8.18, 8.28, 2.1], "O61": [4.12, 7.58, 7.42], "O62": [6.98, 1.55, 1.65], "O63": [10.22, 4.3, 7.11], "O64": [2.44, 3.2, 3.6], "O65": [2.91, 1.73, 6.24], "O66": [9.73, 9.28, 8.5], "O67": [1.78, 5.71, 10.11], "O68": [10.23, 11.03, 0.0], "O69": [3.05, 0.75, 1.72], "O70": [9.72, 6.76, 7.74], "O71": [7.91, 3.78, 5.74], "O72": [10.1, 5.19, 10.02], "O73": [3.5, 1.85, 10.62], "O74": [8.49, 0.78, 7.7], "O75": [9.36, 9.54, 5.64], "O76": [4.84, 5.41, 3.28], "O77": [4.58, 10.01, 8.48], "O78": [1.73, 8.3, 5.84], "O79": [1.09, 10.66, 4.57], "O80": [3.34, 9.27, 3.18], "O81": [6.86, 3.97, 3.11], "O82": [3.91, 4.5, 0.41], "O83": [5.89, 0.49, 10.49], "O84": [5.64, 8.46, 2.71], "O85": [1.08, 9.51, 1.84], "O86": [5.39, 2.95, 4.89], "O87": [10.1, 4.61, 4.29], "O88": [6.19, 3.38, 10.49], "O89": [7.15, 8.39, 8.21], "O90": [10.33, 7.99, -0.09], "O91": [2.65, 8.36, 9.71], "O92": [4.42, 7.64, 4.81], "O93": [6.98, 9.12, 4.89], "O94": [10.78, 1.75, 8.21], "O95": [1.06, -0.29, 10.27], "O96": [4.49, 5.06, 6.08], "O97": [8.91, 12.51, 9.95], "O98": [8.02, 9.16, -0.31], "O99": [4.52, 5.47, 9.13], "O100": [-0.42, 8.39, 3.39], "O101": [1.52, 6.6, 7.56], "O102": [5.43, 0.21, 3.24], "O103": [2.0, 4.79, 5.6], "O104": [8.94, 3.34, 11.97], "O105": [10.29, 6.02, 2.15], "O106": [8.04, 3.32, 8.59], "O107": [10.03, 7.14, 5.25], "Ru108": [8.58, 8.11, 4.08]}}, "gap_in_hse06_ev": 5.55, "gap_in_r2scan_ev": 4.42, "levels": [{"charges": "+2/+1", "above_valence_edge_in_hse06_ev": 0.92, "below_conduction_edge_in_hse06_ev": 4.63, "above_valence_edge_in_r2scan_ev": 0.42}, {"charges": "+1/0", "above_valence_edge_in_hse06_ev": 1.78, "below_conduction_edge_in_hse06_ev": 3.77, "above_valence_edge_in_r2scan_ev": 1.36}, {"charges": "0/−1", "above_valence_edge_in_hse06_ev": 2.7, "below_conduction_edge_in_hse06_ev": 2.86, "above_valence_edge_in_r2scan_ev": 1.99}, {"charges": "−1/−2", "above_valence_edge_in_hse06_ev": 3.42, "below_conduction_edge_in_hse06_ev": 2.13, "above_valence_edge_in_r2scan_ev": 2.81}], "vertical_levels": [{"from_charge": "+2", "to_charge": "+1", "above_valence_edge_in_hse06_ev": 2.23, "below_conduction_edge_in_hse06_ev": 3.32}, {"from_charge": "+1", "to_charge": "0", "above_valence_edge_in_hse06_ev": 2.65, "below_conduction_edge_in_hse06_ev": 2.9}, {"from_charge": "0", "to_charge": "+1", "above_valence_edge_in_hse06_ev": 0.91, "below_conduction_edge_in_hse06_ev": 4.64}, {"from_charge": "0", "to_charge": "−1", "above_valence_edge_in_hse06_ev": 3.57, "below_conduction_edge_in_hse06_ev": 1.98}, {"from_charge": "−1", "to_charge": "0", "above_valence_edge_in_hse06_ev": 1.8, "below_conduction_edge_in_hse06_ev": 3.75}, {"from_charge": "−1", "to_charge": "−2", "above_valence_edge_in_hse06_ev": 4.79, "below_conduction_edge_in_hse06_ev": 0.76}, {"from_charge": "−2", "to_charge": "−1", "above_valence_edge_in_hse06_ev": 2.55, "below_conduction_edge_in_hse06_ev": 3.0}], "u_by_charge_in_hse06_ev": {"+1": 0.86, "0": 0.92, "−1": 0.72}, "states_in_hse06": [{"charge": "+2", "unpaired_electrons": 2, "carriers": "on or beside the defect", "lowest_of_the_charges_tried_at_fermi_levels": "below 0.92 eV", "formation_energy_in_r2scan_ev": 7.66, "correction_included_in_hse06_ev": 0.06, "bonds_of_the_added_Ru": "O at 1.82, O at 1.84, O at 1.88, O at 1.96, O at 1.96, O at 2.10 Å", "atoms_with_most_spin": [{"atom": "Ru108", "spin": 1.92}, {"atom": "O75", "spin": -0.31, "from_the_added_atom_angstrom": 3.1, "bonds": "Hf at 2.01, Hf at 2.06, Hf at 2.84 Å"}, {"atom": "O93", "spin": -0.28, "from_the_added_atom_angstrom": 1.8, "bonds": "Ru at 1.82, Hf at 2.40 Å"}, {"atom": "O60", "spin": 0.18, "from_the_added_atom_angstrom": 1.9, "bonds": "Ru at 1.88, Hf at 2.03, Hf at 2.18 Å"}], "other_minima": [{"uncorrected_energy_over_this_in_hse06_ev": 0.09, "unpaired_electrons": 0}, {"uncorrected_energy_over_this_in_hse06_ev": 0.25, "unpaired_electrons": 4, "carriers": "some trapped elsewhere in the film"}, {"uncorrected_energy_over_this_in_hse06_ev": 0.33, "unpaired_electrons": 0}], "unpaired_electrons_tried_in_either_method": [0, 2, 4], "starts": {"HSE06": 4, "r²SCAN": 20}, "largest_force_ev_per_angstrom": 0.038, "relaxed_positions_of_atoms_that_moved_over_0.15_angstrom": {"Hf3": [4.86, 9.85, 4.09], "Hf7": [9.73, 0.74, 3.99], "Hf13": [2.81, 9.2, 8.33], "Hf15": [8.78, 4.44, 2.69], "Hf20": [5.03, 0.85, 1.17], "Hf21": [7.91, 10.57, 6.18], "Hf26": [1.4, 0.32, 6.45], "O41": [7.81, 0.82, 5.05], "O43": [10.48, 1.77, 5.63], "O49": [7.53, 5.39, 1.12], "O51": [3.51, 10.48, 5.66], "O54": [5.64, -0.6, 5.87], "O55": [1.32, 4.49, 1.79], "O58": [2.58, 7.0, 1.28], "O60": [8.24, 8.1, 1.96], "O61": [4.05, 7.63, 7.54], "O64": [2.47, 3.35, 3.63], "O75": [9.68, 9.82, 5.59], "O79": [1.13, 10.64, 4.41], "O80": [3.28, 9.23, 2.97], "O91": [2.72, 8.37, 10.02], "O93": [8.06, 8.72, 4.66], "O101": [1.52, 6.75, 7.65], "O102": [5.29, 0.29, 3.3], "O105": [10.13, 6.24, 2.43], "O107": [10.12, 7.1, 5.13], "Ru108": [8.99, 7.57, 3.6]}}, {"charge": "+1", "unpaired_electrons": 3, "carriers": "on or beside the defect", "lowest_of_the_charges_tried_at_fermi_levels": "above 0.92 eV and below 1.78 eV", "formation_energy_in_r2scan_ev": 8.08, "correction_included_in_hse06_ev": -0.03, "bonds_of_the_added_Ru": "O at 1.89, O at 1.91, O at 1.92, O at 1.95, O at 1.98, O at 2.00 Å", "atoms_with_most_spin": [{"atom": "Ru108", "spin": 2.09}, {"atom": "O93", "spin": 0.21, "from_the_added_atom_angstrom": 1.9, "bonds": "Ru at 1.91, Hf at 2.13, Hf at 2.20 Å"}, {"atom": "O60", "spin": 0.18, "from_the_added_atom_angstrom": 1.9, "bonds": "Ru at 1.92, Hf at 2.07, Hf at 2.17 Å"}, {"atom": "O100", "spin": 0.14, "from_the_added_atom_angstrom": 1.9, "bonds": "Ru at 1.89, Hf at 2.04, Hf at 2.20 Å"}], "other_minima": [{"uncorrected_energy_over_this_in_hse06_ev": 0.29, "unpaired_electrons": 1}], "unpaired_electrons_tried_in_either_method": [1, 3], "starts": {"HSE06": 3, "r²SCAN": 23}, "largest_force_ev_per_angstrom": 0.032, "relaxed_positions_of_atoms_that_moved_over_0.15_angstrom": {"Hf2": [6.66, 7.99, 1.02], "Hf3": [5.17, 9.61, 4.28], "Hf7": [9.76, 0.83, 4.16], "Hf8": [9.86, 9.33, 1.18], "Hf15": [8.77, 4.79, 2.73], "Hf20": [5.13, 0.56, 1.4], "Hf24": [1.64, 8.88, 3.71], "Hf26": [1.43, 0.3, 6.5], "Hf31": [8.91, 5.67, 5.91], "O36": [5.74, 9.82, 0.6], "O39": [10.67, 1.23, 2.35], "O41": [7.84, 1.02, 5.2], "O42": [9.11, 10.51, 2.87], "O43": [10.52, 1.8, 5.76], "O48": [4.91, 2.62, 1.97], "O49": [7.5, 5.71, 1.08], "O50": [7.78, 5.93, 4.13], "O54": [5.49, -0.14, 5.93], "O60": [8.32, 8.22, 2.23], "O62": [7.13, 1.21, 1.8], "O66": [9.6, 9.39, 8.35], "O73": [3.37, 1.93, 10.59], "O75": [9.62, 9.99, 5.43], "O77": [4.53, 10.06, 8.62], "O78": [1.61, 8.25, 5.67], "O79": [1.21, 10.69, 4.43], "O80": [3.48, 9.24, 3.12], "O84": [5.78, 8.32, 2.76], "O87": [10.12, 4.8, 4.3], "O93": [7.26, 9.2, 4.81], "O94": [10.59, 1.87, 8.42], "O100": [-0.18, 8.08, 3.27], "O102": [5.42, 0.15, 3.39], "O105": [10.35, 5.94, 2.03], "O107": [9.52, 7.55, 5.27], "Ru108": [8.92, 8.85, 3.94]}}, {"charge": "0", "unpaired_electrons": 2, "carriers": "on or beside the defect", "lowest_of_the_charges_tried_at_fermi_levels": "above 1.78 eV and below 2.70 eV", "formation_energy_in_r2scan_ev": 9.44, "bonds_of_the_added_Ru": "O at 1.96, O at 1.97, O at 1.99, O at 1.99, O at 2.00, O at 2.06 Å", "atoms_with_most_spin": [{"atom": "Ru108", "spin": 1.53}, {"atom": "O107", "spin": 0.1, "from_the_added_atom_angstrom": 2.0, "bonds": "Ru at 1.96, Hf at 2.06, Hf at 2.07 Å"}], "other_minima": [{"uncorrected_energy_over_this_in_hse06_ev": 0.21, "unpaired_electrons": 2}, {"uncorrected_energy_over_this_in_hse06_ev": 0.38, "unpaired_electrons": 4}], "unpaired_electrons_tried_in_either_method": [0, 2, 4], "starts": {"HSE06": 5, "r²SCAN": 22}, "largest_force_ev_per_angstrom": 0.023, "relaxed_positions_of_atoms_that_moved_over_0.15_angstrom": {"Hf2": [6.69, 8.0, 1.02], "Hf3": [5.23, 9.6, 4.3], "Hf6": [9.81, 0.1, 9.27], "Hf7": [9.76, 0.82, 4.17], "Hf8": [9.87, 9.32, 1.19], "Hf20": [5.12, 0.56, 1.4], "Hf24": [1.62, 8.86, 3.69], "Hf26": [1.45, 0.27, 6.49], "Hf31": [8.92, 5.68, 5.9], "O36": [5.74, 9.83, 0.59], "O39": [10.68, 1.25, 2.36], "O41": [7.84, 1.02, 5.19], "O42": [9.14, 10.52, 2.86], "O43": [10.53, 1.78, 5.79], "O46": [2.27, 6.64, 3.8], "O48": [4.91, 2.63, 1.95], "O50": [7.79, 5.91, 4.12], "O51": [3.48, 10.19, 6.13], "O52": [2.42, 0.55, 8.3], "O54": [5.47, -0.08, 5.92], "O60": [8.35, 8.21, 2.14], "O62": [7.12, 1.2, 1.8], "O66": [9.61, 9.41, 8.36], "O73": [3.36, 1.95, 10.58], "O75": [9.62, 10.01, 5.5], "O77": [4.48, 10.08, 8.65], "O78": [1.62, 8.25, 5.66], "O79": [1.21, 10.68, 4.42], "O80": [3.49, 9.2, 3.16], "O81": [6.87, 3.86, 3.01], "O84": [5.8, 8.32, 2.76], "O87": [10.13, 4.78, 4.31], "O93": [7.24, 9.21, 4.87], "O94": [10.55, 1.91, 8.47], "O100": [-0.12, 8.01, 3.15], "O102": [5.43, 0.14, 3.38], "O105": [10.35, 5.85, 2.01], "O107": [9.58, 7.52, 5.23], "Ru108": [8.97, 8.85, 3.92]}}, {"charge": "−1", "unpaired_electrons": 1, "carriers": "on or beside the defect", "lowest_of_the_charges_tried_at_fermi_levels": "above 2.70 eV and below 3.42 eV", "formation_energy_in_r2scan_ev": 11.42, "correction_included_in_hse06_ev": 0.2, "bonds_of_the_added_Ru": "O at 2.03, O at 2.04, O at 2.05, O at 2.06, O at 2.08, O at 2.10 Å", "atoms_with_most_spin": [{"atom": "Ru108", "spin": 0.85}], "other_minima": [{"uncorrected_energy_over_this_in_hse06_ev": 0.01, "unpaired_electrons": 3}, {"uncorrected_energy_over_this_in_hse06_ev": 0.1, "unpaired_electrons": 3}, {"uncorrected_energy_over_this_in_hse06_ev": 0.63, "unpaired_electrons": 5}], "unpaired_electrons_tried_in_either_method": [1, 3, 5], "starts": {"HSE06": 5, "r²SCAN": 29}, "largest_force_ev_per_angstrom": 0.045, "relaxed_positions_of_atoms_that_moved_over_0.15_angstrom": {"Hf2": [6.69, 8.04, 1.02], "Hf3": [5.23, 9.62, 4.31], "Hf6": [9.82, 0.11, 9.28], "Hf7": [9.77, 0.82, 4.16], "Hf8": [9.86, 9.33, 1.23], "Hf20": [5.11, 0.59, 1.39], "Hf24": [1.6, 8.85, 3.69], "Hf26": [1.44, 0.28, 6.5], "Hf31": [8.94, 5.71, 5.89], "Hf34": [1.53, 1.75, 9.68], "O36": [5.71, 9.85, 0.58], "O39": [10.71, 1.31, 2.36], "O42": [9.17, 10.61, 2.77], "O43": [10.52, 1.79, 5.8], "O46": [2.27, 6.65, 3.81], "O50": [7.8, 5.9, 4.12], "O51": [3.49, 10.2, 6.15], "O52": [2.42, 0.64, 8.28], "O54": [5.46, -0.02, 5.91], "O55": [1.82, 4.64, 1.72], "O60": [8.34, 8.2, 2.08], "O62": [7.08, 1.24, 1.79], "O65": [2.98, 1.64, 6.12], "O66": [9.62, 9.42, 8.37], "O73": [3.36, 1.97, 10.58], "O74": [8.39, 0.89, 7.78], "O75": [9.62, 10.01, 5.57], "O77": [4.45, 10.09, 8.64], "O78": [1.66, 8.26, 5.69], "O79": [1.2, 10.68, 4.43], "O80": [3.48, 9.2, 3.18], "O84": [5.79, 8.36, 2.76], "O93": [7.19, 9.22, 4.9], "O94": [10.53, 1.94, 8.49], "O100": [-0.09, 7.99, 3.1], "O105": [10.34, 5.8, 2.0], "O107": [9.64, 7.49, 5.24], "Ru108": [8.97, 8.88, 3.92]}}, {"charge": "−2", "unpaired_electrons": 2, "carriers": "on or beside the defect", "lowest_of_the_charges_tried_at_fermi_levels": "above 3.42 eV", "formation_energy_in_r2scan_ev": 14.23, "correction_included_in_hse06_ev": 0.5, "bonds_of_the_added_Ru": "O at 2.02, O at 2.08, O at 2.13, O at 2.17, O at 2.27 Å", "atoms_with_most_spin": [{"atom": "Ru108", "spin": 1.68}], "other_minima": [{"uncorrected_energy_over_this_in_hse06_ev": 0.14, "unpaired_electrons": 2}, {"uncorrected_energy_over_this_in_hse06_ev": 0.1, "unpaired_electrons": 0}, {"uncorrected_energy_over_this_in_hse06_ev": 0.12, "unpaired_electrons": 4}], "unpaired_electrons_tried_in_either_method": [0, 2, 4], "starts": {"HSE06": 7, "r²SCAN": 21}, "largest_force_ev_per_angstrom": 0.043, "relaxed_positions_of_atoms_that_moved_over_0.15_angstrom": {"Hf2": [6.71, 8.15, 0.93], "Hf3": [5.14, 9.72, 4.46], "Hf5": [9.19, 2.72, 7.01], "Hf6": [9.79, 0.14, 9.24], "Hf7": [9.73, 0.61, 4.15], "Hf8": [9.93, 9.29, 1.13], "Hf9": [4.26, 7.16, 2.84], "Hf13": [2.82, 8.93, 8.16], "Hf15": [8.8, 4.41, 2.74], "Hf16": [0.75, 5.25, 8.56], "Hf17": [2.87, 3.06, 1.37], "Hf19": [8.89, 1.4, 1.3], "Hf20": [5.05, 0.63, 1.38], "Hf22": [0.76, 6.19, 0.78], "Hf24": [1.67, 8.66, 3.42], "Hf25": [3.58, 6.71, 10.67], "Hf26": [1.5, 0.16, 6.32], "Hf27": [8.76, 7.84, 9.17], "Hf29": [6.63, 1.77, 3.78], "Hf31": [9.0, 5.71, 5.86], "Hf32": [1.21, 0.21, 1.16], "Hf33": [10.61, 8.63, 6.42], "Hf34": [1.54, 1.79, 9.58], "O37": [5.31, 6.66, 1.07], "O40": [2.12, 3.66, 8.7], "O42": [9.23, 10.73, 2.4], "O43": [10.56, 1.69, 5.79], "O44": [8.75, 2.3, 3.31], "O46": [2.43, 6.56, 3.8], "O47": [1.11, 9.91, 7.41], "O48": [4.82, 2.7, 1.89], "O49": [7.59, 5.43, 1.11], "O50": [7.81, 5.79, 4.07], "O52": [2.39, 0.75, 8.11], "O55": [1.93, 4.81, 1.71], "O58": [2.8, 7.27, 1.33], "O60": [8.47, 8.04, 1.83], "O62": [6.97, 1.24, 1.81], "O63": [10.2, 4.48, 7.12], "O65": [2.98, 1.58, 5.94], "O66": [9.5, 9.54, 8.16], "O70": [9.8, 6.95, 7.6], "O73": [3.34, 2.06, 10.53], "O74": [8.34, 0.97, 7.75], "O75": [9.66, 10.17, 5.48], "O76": [4.96, 5.31, 3.27], "O77": [4.36, 10.11, 8.61], "O78": [1.53, 8.13, 5.45], "O79": [1.19, 10.5, 4.31], "O80": [3.55, 9.16, 3.19], "O81": [6.83, 3.73, 3.05], "O82": [4.0, 4.64, 0.33], "O83": [5.66, 0.54, 10.55], "O84": [6.02, 8.43, 2.85], "O85": [1.18, 9.65, 1.73], "O89": [7.02, 8.46, 8.17], "O90": [10.41, 8.07, -0.47], "O91": [2.7, 8.34, 9.94], "O92": [4.56, 7.59, 4.87], "O93": [6.94, 9.09, 5.28], "O94": [10.45, 2.0, 8.55], "O95": [1.01, -0.16, 10.17], "O97": [8.68, 12.3, 10.04], "O100": [0.32, 7.5, 2.39], "O101": [1.63, 6.9, 7.6], "O102": [5.31, 0.15, 3.38], "O104": [8.77, 3.1, 11.93], "O105": [10.33, 5.43, 1.91], "O107": [9.55, 7.51, 5.1], "Ru108": [7.88, 8.05, 3.82]}}]}